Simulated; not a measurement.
{"formula": "NiPd5Au4", "space_group": "P4/mmm", "property": "relaxed structure and formation energy", "method": {"name": "r²SCAN", "program": "dft", "known_error": "On magnetic metals in our tests, it missed measured formation enthalpies by 0.08 eV per atom and volumes by 2% on average. Its competing phases and elements may have used any of our builds. Put on one zero, their energies agreed within 0.13 meV per atom in nine of ten, but about one magnetic run in fifty ended in another state."}, "notes": ["A learned potential took the relaxation's first steps, and DFT finished it. No distortion of lower symmetry was looked for, except any that an order of spins or orbitals brings, so the crystal may be unstable against one.", "The values with spin–orbit coupling rest on a further run, with no atom moved and the spins started along c. All the others leave it out.", "The hull is built from a list of measured and predicted phases of these elements, in the same method. Most of those were relaxed by a learned potential and then loosely by DFT, which in a few left the potential's cell as it was.", "In our tests the cohesive energies of 22 transition metals missed by 0.4 eV per atom on average, and a compound carries its elements' errors in proportion.", "The states at the Fermi level are averaged over about 0.1 eV.", "A label such as Pd1 counts that element's sites, in the structure's order.", "The formation energy is relative to ferromagnetic fcc Ni, fcc Pd (ferromagnetic in r²SCAN, unlike the real metal; the moments lower that metal by about 10 meV per Pd atom) and fcc Au.", "Our list of phases has no other structure of this formula, so none was compared.", "r²SCAN can give a metal moments that are too large, or that the real one lacks, and can choose the wrong order."], "caution": "Some of these results are doubtful; see the notes after them.", "structure": {"cell": {"a": 2.843, "c": 19.211}, "sites": [["Ni", "1a", 0, 0, 0], ["Pd", "1d", 0.5, 0.5, 0.5], ["Pd", "2h", 0.5, 0.5, 0.0823], ["Pd", "2h", 0.5, 0.5, 0.2919], ["Au", "2g", 0, 0, 0.1881], ["Au", "2g", 0, 0, 0.396]], "relaxed_in": "r²SCAN", "before_relaxation": {"source": "a calculated one from the Alexandria database", "space_group": "P4/mmm", "cell": {"a": 2.846, "c": 19.797}, "sites": [["Ni", "1a", 0, 0, 0], ["Pd", "1d", 0.5, 0.5, 0.5], ["Pd", "2h", 0.5, 0.5, 0.083], ["Pd", "2h", 0.5, 0.5, 0.292], ["Au", "2g", 0, 0, 0.1882], ["Au", "2g", 0, 0, 0.396]]}}, "values": {"formation_energy_eV_per_atom": -0.076, "energy_above_hull_meV_per_atom": 16, "cohesive_energy_eV_per_atom": 3.96, "band_gap_eV": 0.0, "states_at_fermi_level_per_eV_per_atom": 0.53, "unenhanced_sommerfeld_coefficient_mJ_per_K2_per_mol_of_atoms": 1.24, "density_g_per_cm3": 14.75, "volume_Å3_per_atom": 15.52, "magnetic_order": "antiferromagnetic", "kind_of_order_is_decided_in_this_method": false, "net_moment_μB_per_formula_unit": 0.0, "formation_energy_with_spin_orbit_eV_per_atom": -0.083, "band_gap_with_spin_orbit_eV": 0.0, "states_at_fermi_level_with_spin_orbit_per_eV_per_atom": 0.55, "dimensions_of_bonding": 3, "is_polar": false, "nearest_neighbours_Å": {"Ni–Pd": 2.56, "Pd–Au": 2.83}, "neighbours": {"Ni": "8 Pd at 2.56 Å and 4 Ni at 2.84 Å [distorted cuboctahedron]", "Pd1": "8 Au at 2.83 Å and 4 Pd at 2.84 Å [cuboctahedron]", "Pd2": "4 Ni at 2.56 Å, 4 Pd at 2.84 Å and 4 Au at 2.86 Å", "Pd3": "8 Au (4 at 2.83 and 4 at 2.84 Å) and 4 Pd at 2.84 Å [cuboctahedron]", "Au1": "8 Pd (4 at 2.83 and 4 at 2.86 Å) and 4 Au at 2.84 Å [cuboctahedron]", "Au2": "8 Pd (4 at 2.83 and 4 at 2.84 Å) and 4 Au at 2.84 Å [cuboctahedron]"}, "shortest_distances_of_other_pairs_Å": {"Ni–Au": 3.61}, "lowest_mixture_of_other_formulas": [{"formula": "PdAu", "space_group": "I4_1/amd", "share_of_atoms": 0.8, "formation_energy_eV_per_atom": -0.111, "structure_is_from": "our own calculations"}, {"formula": "NiPd3", "space_group": "P4/mmm", "share_of_atoms": 0.133, "formation_energy_eV_per_atom": -0.023, "structure_is_by_analogy": true}, {"formula": "Ni", "share_of_atoms": 0.067}], "energy_above_that_mixture_meV_per_atom": 16}, "notes_on_the_results": {"notes": ["The magnetic order is undecided, since the lowest states are too close to rank with confidence."]}, "run_times": {"relaxation_and_ground_state": ["The learned potential PET-OMat, first guess at the structure, which DFT may not use (10 atoms): 11 s on 4 vCPUs (AMD EPYC).", "r²SCAN single point, 11 runs: from 24 s (10 atoms, 196 k-points, light settings) to 85 s (10 atoms, 576 k-points, spin-polarised) on 4 vCPUs (Intel Xeon), summing to 8.6 min.", "r²SCAN single point, 9 runs (spin-polarised): from 8 s (20 atoms, 121 k-points, light settings) to 2.5 min (40 atoms, 72 k-points, light settings) on 16 vCPUs, summing to 8.2 min.", "r²SCAN relaxation (10 atoms, 242 k-points, spin-polarised, 5 steps): 30 s on 16 vCPUs (Intel Xeon).", "r²SCAN single point with band energies (20 atoms, 288 k-points, bands at 115 k-points, spin-polarised): 59 s on 16 vCPUs (AMD EPYC).", "r²SCAN single point with density of states (20 atoms, 98 k-points, 784-point k-mesh for the density of states, spin-polarised): 58 s on 16 vCPUs (Intel Xeon).", "r²SCAN+SOC single point with density of states (20 atoms, 98 k-points, 784-point k-mesh for the density of states): 4.1 min on 16 vCPUs (AMD EPYC).", "Together these used 4.5 vCPU-hours."]}}